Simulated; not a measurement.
{"property": "capture of carriers at a defect's level", "host": "monoclinic ZrO₂", "formula": "ZrO2", "space_group": "P2_1/c", "defect": "an interstitial F", "symbol": "F_i", "level": "(0/-1)", "method": "Every value is calculated by DFT, and not measured, in our plane-wave PAW DFT code. Each is under its method's name: the screened hybrid HSE06; DD-r²SCAN, which is r²SCAN with a share of 1/ε∞ = 0.206 of unscreened exact exchange; the middle-range hybrid HISS; or plain r²SCAN, whose gap is too narrow. The cell has 144 sites, on r²SCAN's lattice, with one mean-value k-point and smooth cutoffs centred on 510 eV (HSE06 and HISS) and 570 eV (DD-r²SCAN and r²SCAN). Each charge's start came from a search of many sites, shapes and spins in r²SCAN and HSE06, on an earlier build. HSE06 relaxed those starts. To find two states that a downhill path joins, one charge's structure is then given the other charge and relaxed. Each method relaxed both states at those spins, and followed each along the line through the minima, with closed shells kept unpolarised. Lower electronic states were searched for at both minima's structures, and not at the other points. The points take a looser SCF tolerance than the default, which moved a test's energy by under 0.2 meV. Where the carrier leaves its orbital on the defect, the difference of the two curves is extended as a straight line. Levels have Kumagai and Oba's correction (Phys. Rev. B 89, 195205), and count from that method's own band edges. The ions beyond the cell are added, as a second vibration that a point charge displaces, to the relaxation energies, Huang–Rhys factors, light, barriers and cross-sections. Cross-sections follow Alkauskas, Yan and Van de Walle (Phys. Rev. B 90, 075202), on each method's anharmonic curves. All take HSE06's electron–phonon coupling with the bands within 26 meV of the edge, uncorrected for the cell's charge, and a point charge's Sommerfeld factor at HSE06's harmonic mean mass. That analysis is by our own code. There is no spin–orbit coupling, dispersion term, vibrational entropy or narrowing of the gap by vibrations.", "lab_check": {"result": "This kind missed most of the marks that were set before it was compared with measurements. Only its levels passed. The figures are HSE06's, mostly for Si, Ge and GaN, and no gate oxide or silicon nitride was checked.", "levels": "Passed in HSE06 and DD-r²SCAN, and missed in the other two. 55 of 57 were found, and missed by 0.13 eV on average (10% of the gap), and by up to 0.67. DD-r²SCAN's missed by 0.13, HISS's by 0.18 and r²SCAN's by 0.28. Differences within a host missed by 0.14 eV, which is 90% of their mean size, though those over 0.2 eV had the right sign in 93% of pairs. The only three in oxides (Ga₂O₃ and ZnO) were all about 0.4 eV too shallow (34 to 71% of their depth). HSE06's gaps of GaN and AlN are 8% too narrow, and the other hybrids' 5 to 16% too wide. Oxides' gaps may be further off.", "relaxation_energies": "Missed. 20 were too large by 0.17 eV on average (53% of the measured mean), as an offset and not a factor, and the other hybrids' were larger still. In GaN about 0.07 eV of that comes from how the measured ones are defined. Changes within a host were good to 28%, and those over 0.1 eV had the right sign in 96% of pairs. Ten phonon energies were 37% too low, largely as they leave out the ions beyond the cell.", "light": "Missed. All 16 energies were too low, by 0.45 eV on average (17%; DD-r²SCAN's missed by 12% and HISS's by 11%) and by up to 1.3 in ZnO, though changes over 0.2 eV within a host all had the right sign. Ten widths in GaN were within 11% on average, but their order was unreliable.", "cross_sections": "Missed badly. 30 of 44 got a value. The 16 that release under three times their relaxation energy were off by a median factor of 10, and by up to 10⁵. The other 14 were off by a median factor of about 6,000, and by up to 10¹⁰ or more, nearly all too low, as were all 7 at attractive centres.", "barriers": "Missed. The cross-sections' own had a value for only 11, which missed by 0.02 eV on average, or as much as their size. Of the 16 classical barriers on the curves, 8 were under 0.1 eV, and the rest were 0.12 to 2.3 eV. So a high barrier or a small cross-section here doesn't show that the real capture is slow."}, "known_error": "A random sample, of 69 levels of 25 defects, was repeated in HSE06 in a cell about twice as large, at one k-point. In gaps over 2 eV the levels moved by 0.3% of the gap on average, the relaxation energies by 1.5% of their mean and the barriers by 5% of theirs. In narrower gaps those were 1.3%, 7% and 27%, the last mostly in a few cases. Cross-sections typically moved under twofold, but at worst by over 10⁵ (in Ge). By the later, fuller set of those repeats, about one in nine distances between the minima, and one in seven Huang–Rhys factors, moved by 10% or more. Searching 26 crossings in all coordinates changed their barriers by about 20% of their mean, and lowered 5 by over 0.1 eV. In a small cell, VASP's HSE06 repeated 172 sums of the two relaxation energies to 0.3% of their mean in the wider gaps, and to 0.5% in the narrower. In one more it ended in another electronic state, and was 55% higher. A barrier that rests on an extended curve is rough. Searching 61 defects again, with three times the random moves, found a lower state at 7 of their 183 stable charges (4%).", "definitions": "Q is the mass-weighted distance along the straight line from the higher charge's minimum (x = 0) to the lower's (x = 1). A charge's relaxation energy is its energy at the other's structure above its own minimum. Its phonon energy is from the cell's curvature along Q about that minimum, and its Huang–Rhys factor counts the phonons in its relaxation. A barrier on the curves is the least classical energy at which the two states meet, with the carrier at its band's edge. Tunnelling or a crossing off the line can make a real activation energy far lower, and a repulsive centre's field adds to it. Marcus's is (released − λ)²/4λ, for the mean relaxation energy λ, where the two are within twofold. A capture is inverted if it releases more than the final charge's relaxation energy. Light's energies are vertical ones, between the level and that band's edge. They're given where they lie in the gap and both charges keep the carrier on the defect, and don't show that it glows. A width is at half height, for a Gaussian. It takes one vibration along the line for all those in the cell, and so is narrower than they would give wherever soft and stiff ones both take part. A cross-section is for direct capture by many phonons alone, into one final structure, and is the coefficient over √(3kT/m), with the density-of-states mass. It leaves out capture through excited or hydrogen-like states, other vibrations, Auger capture and light, so a real one can be far larger. The carrier is taken to be in its band, though many oxides trap holes by themselves. A host's atom between the sites, with an empty site beside it, has sometimes just swung aside by about 1 Å, with its bonds whole. A small v is a vacancy.", "notes_with_values_in_HSE06_unless_they_name_another_method": ["In this host HSE06 traps a hole with no defect, about 0.18 eV from its band's edge. So a defect binds one only by as much as its level is deeper than that.", "Some of these results are doubtful; see the notes after them."], "band_gap_eV": {"HSE06": 5.29, "DD-r²SCAN": 6.01, "HISS": 6.14, "r²SCAN": 4.15}, "level_above_valence_band_eV": {"HSE06": 1.75, "DD-r²SCAN": 2.12, "HISS": 2.26, "r²SCAN": 1.0}, "distance_between_the_minima_u½Å": {"HSE06": 3.45, "DD-r²SCAN": 3.43, "HISS": 3.45, "r²SCAN": 3.24}, "longest_move_of_an_atom_Å": {"HSE06": 0.34, "DD-r²SCAN": 0.33, "HISS": 0.31, "r²SCAN": 0.34}, "part_of_each_relaxation_energy_from_ions_beyond_the_cell_eV": 0.27, "states": [{"charge": 0, "net_spin_μB": 1, "structure_in_HSE06": "One O lies between the sites, with 4 O at 2.06 to 2.68 Å, 3 Zr at 2.17 to 2.40 Å and 1 F at 2.31 Å. One F lies 0.83 Å from a 3-fold site of O, with 3 Zr at 2.21 to 2.28 Å and 6 O at 2.31 to 2.60 Å. Those two atoms are 2.31 Å apart.", "relaxation_is_a_rough_one_from_an_extended_curve_in": "r²SCAN", "relaxation_energy_eV": {"HSE06": 1.53, "DD-r²SCAN": 1.59, "HISS": 1.72, "r²SCAN": 1.26}, "phonon_energy_meV": {"HSE06": 31, "DD-r²SCAN": 31, "HISS": 32, "r²SCAN": 30}, "Huang_Rhys_factor": {"HSE06": 44.0, "DD-r²SCAN": 45.0, "HISS": 48.0, "r²SCAN": 36.0}}, {"charge": -1, "net_spin_μB": 0, "structure_in_HSE06": "One O lies between the sites, with 3 Zr at 2.06 to 2.35 Å, 1 F at 2.32 Å and 3 O at 2.43 to 2.66 Å. One F lies between the sites, with 4 Zr at 2.17 to 2.67 Å and 6 O at 2.31 to 2.72 Å. A 3-fold site of O is empty, 1.29 Å from the O and 1.12 Å from the F. Those two atoms are 2.32 Å apart.", "relaxation_energy_eV": {"HSE06": 1.86, "DD-r²SCAN": 1.87, "HISS": 1.95, "r²SCAN": 1.65}, "phonon_energy_meV": {"HSE06": 35, "DD-r²SCAN": 35, "HISS": 36, "r²SCAN": 34}, "Huang_Rhys_factor": {"HSE06": 49.0, "DD-r²SCAN": 49.0, "HISS": 50.0, "r²SCAN": 44.0}}], "electron_capture": {"reaction": "F_i(0) + e⁻ → F_i(-1)", "centre": "neutral", "energy_released_eV": {"HSE06": 3.54, "DD-r²SCAN": 3.89, "HISS": 3.87, "r²SCAN": 3.15}, "barrier_rests_on_an_extended_curve_in": "r²SCAN", "Marcus's_barrier_eV": {"HSE06": 0.5, "DD-r²SCAN": 0.67, "HISS": 0.57, "r²SCAN": 0.49}, "emitted_light_eV": {"HSE06": 1.68, "DD-r²SCAN": 2.02, "HISS": 1.92, "r²SCAN": 1.5}, "its_width_at_0_K_eV": {"HSE06": 0.66, "DD-r²SCAN": 0.66, "HISS": 0.68, "r²SCAN": 0.63}, "absorbed_light_that_frees_the_carrier_eV": {"HSE06": 5.07, "DD-r²SCAN": 5.47, "HISS": 5.59}, "direct_multiphonon_cross_section_at_300_K_cm²": {"HSE06": 4.3e-20, "DD-r²SCAN": 8e-22, "HISS": 4.1e-21, "r²SCAN": 1.4e-19}, "its_range_among_the_hybrids_in_decades": 1.7, "in_HSE06": {"coupling_eV_per_u½Å": 0.004, "coupling_taken_at": "F_i(-1)", "Sommerfeld_factor_at_300_K": 1.0, "coefficient_at_300_K_cm³_per_s": 2.9e-13, "cross_section_cm²": {"150 K": 3.9e-21, "450 K": 2.9e-19}, "its_activation_energy_near_300_K_eV": 0.12}}, "hole_capture": {"reaction": "F_i(-1) + h⁺ → F_i(0)", "centre": "attractive", "energy_released_eV": {"HSE06": 1.75, "DD-r²SCAN": 2.12, "HISS": 2.26, "r²SCAN": 1.0}, "barrier_rests_on_an_extended_curve_in": "HSE06, DD-r²SCAN, HISS and r²SCAN", "barrier_on_the_curves_eV": {"HSE06": 0.01, "DD-r²SCAN": 0.06, "HISS": 0.05, "r²SCAN": 0.02}, "Marcus's_barrier_eV": {"HSE06": 0.0, "DD-r²SCAN": 0.02, "HISS": 0.03, "r²SCAN": 0.04}, "emitted_light_eV": {"HSE06": 0.22, "DD-r²SCAN": 0.54, "HISS": 0.55}, "absorbed_light_that_frees_the_carrier_eV": {"HSE06": 3.61, "DD-r²SCAN": 3.99, "HISS": 4.21, "r²SCAN": 2.66}, "doubts_on_the_cross_section": "A value over 1.3e-14 cm² passes what s-wave scattering allows at 300 K, so it only shows that the capture is very fast.", "direct_multiphonon_cross_section_at_300_K_cm²": {"HSE06": 1.3e-14, "DD-r²SCAN": 3.4e-15, "HISS": 3.8e-15, "r²SCAN": 8.4e-15}, "its_range_among_the_hybrids_in_decades": 0.6, "in_HSE06": {"coupling_eV_per_u½Å": 0.0054, "coupling_taken_at": "F_i(0)", "Sommerfeld_factor_at_300_K": 13.0, "coefficient_at_300_K_cm³_per_s": 8.2e-08, "cross_section_cm²": {"150 K": 2.6e-14, "450 K": 8.3e-15}, "its_activation_energy_near_300_K_eV": -0.03}}, "agreement_between_methods": {"the_level_lies": {"in the gap's lower half": "HSE06, DD-r²SCAN, HISS and r²SCAN"}, "the_lower_barrier_on_the_curves_is": {"the hole's": "HSE06, DD-r²SCAN, HISS and r²SCAN"}, "the_electron's_capture_is": {"inverted": "HSE06, DD-r²SCAN, HISS and r²SCAN"}, "the_hole's_capture_is": {"inverted": "HSE06, DD-r²SCAN and HISS", "not inverted": "r²SCAN"}, "range_of_λ_among_the_hybrids_as_percent_of_its_mean": 8}, "atoms_in_HSE06": {"orbital_that_takes_the_carrier": "By Löwdin's projections at x = 0.5 and one k-point, which can make like atoms differ, it has 54% on O1 (mostly p) and 28% on O2 (mostly p), and 1% on the half of the atoms that is furthest from the defect.", "bonds_and_near_distances_that_change_most_Å_from_0_to_-1": ["O1–O2 2.06 → 2.43", "O1–Zr3 2.405 → 2.058", "Zr5–F1 2.935 → 2.670", "O10–Zr3 2.176 → 2.407", "Zr1–O1 2.175 → 2.349", "Zr1–O11 2.319 → 2.448", "Zr3–F1 2.282 → 2.404"], "columns": "atom | place at x = 0, in Å from the defect's middle | move to x = 1, in Å | moments at x = 0 and 1, in μB | Bader charges likewise", "nearest_atoms": ["F1 | -0.35 -0.50 0.98 | -0.05 -0.26 0.13 | 0.00 0.00 | -0.81 -0.82", "O1 | 0.35 0.50 -0.98 | 0.00 0.06 0.34 | 0.60 0.00 | -0.95 -1.32", "O2 | 0.54 -1.04 -2.35 | 0.02 -0.06 -0.06 | 0.34 0.00 | -1.13 -1.32", "Zr1 | 1.54 0.77 -2.78 | -0.07 -0.06 0.08 | -0.01 0.00 | 2.73 2.73", "Zr2 | 1.18 -1.45 -0.30 | -0.08 0.05 -0.01 | 0.00 0.00 | 2.74 2.73", "Zr3 | -1.67 1.16 0.14 | 0.18 -0.05 -0.07 | 0.01 0.00 | 2.75 2.73", "Zr4 | 0.77 0.73 2.54 | 0.01 -0.01 0.00 | 0.00 0.00 | 2.73 2.72", "O3 | -0.50 -0.66 3.35 | -0.02 0.06 0.07 | 0.00 0.00 | -1.32 -1.32", "O4 | -0.60 2.79 -0.47 | -0.06 0.12 0.01 | 0.03 0.00 | -1.31 -1.32", "O5 | 2.18 -0.35 1.42 | 0.01 0.01 0.03 | 0.00 0.00 | -1.39 -1.39", "O6 | -2.88 -0.39 1.46 | -0.01 0.00 -0.01 | 0.00 0.00 | -1.38 -1.38", "O7 | -0.90 1.80 2.02 | 0.01 -0.04 -0.03 | 0.00 0.00 | -1.34 -1.34", "O8 | -0.53 -2.57 -0.58 | 0.00 -0.04 -0.03 | 0.00 0.00 | -1.33 -1.33", "O9 | 2.82 -0.35 -1.19 | -0.03 0.00 0.01 | 0.00 0.00 | -1.38 -1.39", "Zr5 | -2.14 -1.85 2.87 | 0.03 0.02 -0.01 | 0.00 0.00 | 2.74 2.74", "O10 | -3.24 2.28 1.15 | -0.02 0.03 0.04 | 0.00 0.00 | -1.39 -1.39", "O11 | 2.72 2.31 -4.05 | 0.00 0.01 0.00 | 0.00 0.00 | -1.39 -1.39"]}, "curves_in_HSE06": {"columns": "x | Q in u½Å | the cell's energy in eV above its own minimum, of F_i(0) | of F_i(-1). Brackets mark a point that the curve leaves out, as one charge's electrons are changing their state there or before it, and a dash one that wasn't obtained.", "points": ["-1.24 | -4.30 | 2.614 | –", "-0.94 | -3.25 | 1.424 | (5.651)", "-0.64 | -2.21 | 0.620 | 4.199", "-0.32 | -1.12 | 0.152 | 2.766", "0.00 | 0.00 | 0.000 | 1.587", "0.25 | 0.86 | 0.084 | 0.901", "0.50 | 1.73 | 0.329 | 0.406", "0.75 | 2.59 | 0.728 | 0.104", "1.00 | 3.45 | 1.264 | 0.000", "1.29 | 4.46 | (1.772) | 0.151", "1.58 | 5.45 | – | 0.617", "1.86 | 6.41 | – | 1.418", "2.14 | 7.38 | – | 2.616"]}, "host_crystal": {"primitive_cell_Å": ["5.1534 0.0000 -0.0098", "0.0000 5.2249 0.0000", "-0.8617 0.0000 5.2606"], "supercell_matrix": [[-1, -2, -1], [1, -2, 1], [-2, 1, 1]], "nearest_image_Å": 12.5, "means_over_directions_in_r²SCAN": {"optical_permittivity": 4.86, "static_permittivity": 20.1, "mean_longitudinal_optical_phonon_meV": 87}, "masses_of_one_band_and_valley_in_HSE06": {"electron": {"density_of_states": 3.1, "harmonic_mean": 1.4}, "hole": {"density_of_states": 3.3, "harmonic_mean": 2.6}}}, "notes_on_the_results": {"notes_with_values_in_HSE06_unless_they_name_another_method": ["This F_i(-1) lies 0.41 eV above the lowest that was found at that charge, and so is metastable. The level between the two charges' lowest states is at 1.34 eV from the valence band's edge."]}, "run_times": ["HSE06 relaxation and search for lower electronic states in our DFT code, 4 runs (145 atoms): 21 to 37 s each on one H200.", "HSE06 in our DFT code: both charges' relaxations, the points of both curves, and the searches for lower electronic states (145 atoms): 140 s on one H200.", "HSE06 relaxation of the perfect supercell, and band edges in the primitive cell, in our DFT code (144 atoms): 16 s on one H200.", "HSE06 electron–phonon couplings with the band edges in our DFT code (145 atoms): 109 s on one H200.", "DD-r²SCAN in our DFT code: both charges' relaxations, the points of both curves, and the searches for lower electronic states (145 atoms): 221 s on one H200.", "DD-r²SCAN relaxation of the perfect supercell, and band edges in the primitive cell, in our DFT code (144 atoms): 15 s on one H200.", "HISS in our DFT code: both charges' relaxations, the points of both curves, and the searches for lower electronic states (145 atoms): 209 s on one H200.", "HISS relaxation of the perfect supercell, and band edges in the primitive cell, in our DFT code (144 atoms): 33 s on one H200.", "r²SCAN in our DFT code: both charges' relaxations, the points of both curves, and the searches for lower electronic states (145 atoms): 439 s on 32 vCPUs (AMD EPYC).", "r²SCAN relaxation of the perfect supercell, and band edges in the primitive cell, in our DFT code (144 atoms): 18 s on 32 vCPUs (Intel Xeon)."]}